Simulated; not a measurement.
{"formula": "Ba2Sr3Mg4", "space_group": "P-3m1", "property": "plasma frequency and Fermi velocity", "method": {"name": "r²SCAN", "program": "The DFT code and BoltzTraP2 26.3.1", "known_error": "In our tests on 28 metals, its plasma frequencies missed the measured ones by 13% in the median and were mostly too high, most of all in the magnets Fe and FeSn, at 1.7 and 2.6 times the measured."}, "notes": ["BoltzTraP2 interpolated the bands from 1258 irreducible k-points. The sums over the Fermi surface are at 300 K, without spin–orbit coupling. The plasma frequency is Drude's, unscreened. All electrons are taken to have one mean free path λ, which isn't calculated. Correlations that make electrons heavier are left out.", "These are the figures of the magnetic order that is given, and can change much with that order."], "caution": "The crystal's structure or ground state is in some doubt; see the notes after the results.", "structure": {"cell": {"a": 6.134, "c": 11.464}, "sites": [["Ba", "2d", "1/3", "2/3", 0.2113], ["Sr", "1a", 0, 0, 0], ["Sr", "2d", "1/3", "2/3", 0.5843], ["Mg", "2c", 0, 0, 0.3616], ["Mg", "2d", "1/3", "2/3", 0.9029]], "relaxed_in": "r²SCAN", "starting_structure": "a calculated one from the Alexandria database"}, "values": {"plasma_frequency_eV": 2.52, "rms_fermi_velocity_1e5_m_per_s": 3.21, "resistivity_times_mean_free_path_1e-16_ohm_m2": 27.1, "lowest_plasma_frequency_eV": 2.38, "highest_plasma_frequency_eV": 2.79, "resistivity_times_mean_free_path_along_best_axis_1e-16_ohm_m2": 21.8, "resistivity_times_mean_free_path_along_worst_axis_1e-16_ohm_m2": 30.8}, "ground_state": {"method": "r²SCAN", "program": "dft", "energy_above_hull_meV_per_atom": 69, "magnetic_order": "ferromagnetic", "kind_of_order_is_decided_in_this_method": false}, "notes_on_the_results": {"notes": ["The plasma frequency is 2.38 eV in the ab plane and 2.79 along c, with a root mean square of 2.52.", "The resistivity times λ is 30.8 × 10⁻¹⁶ Ω m² in the ab plane and 21.8 along c, with a harmonic mean of 27.1.", "The mean plasma frequency is 1.69 eV for the majority spin and 1.87 eV for the minority spin, which add in squares. In these sums the two spins have 0.55 and 0.43 states per eV and atom, with root-mean-square velocities of 2.88 and 3.58 × 10⁵ m/s. With one relaxation time, the current's spin polarisation is 10%, in favour of the minority spin.", "The remaining notes are on the crystal's structure and ground state.", "The magnetic order is undecided, since a rougher run with opposed spins, which are slight within the atomic spheres, ended near or below parallel spins and wasn't followed up. DFT often gives a metal weak moments that the real one lacks, so this one's may not be real."]}, "run_times": {"this_property": ["r²SCAN single point with band energies, 9 runs (9 atoms, 288 k-points, spin-polarised): from 18 s (bands at 31 k-points) to 83 s (bands at 1,258 k-points) on 16 vCPUs (AMD EPYC), summing to 6.5 min.", "BoltzTraP2, band interpolation and Boltzmann transport, 5 runs (9 atoms, 12 bands): from 3 s (31 irreducible k-points) to 11 s (1,258 irreducible k-points) on 4 vCPUs (AMD EPYC), summing to 25 s.", "Together these used 1.8 vCPU-hours."]}}